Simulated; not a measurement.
{"formula": "La2Pd4InSn3", "space_group": "P-4m2", "property": "surface energy and work function", "of": {"face": "(0 0 1)", "terminations": ["Pd, with InSn at 1.40 Å beneath it as cut", "La, with Sn at 1.25 Å beneath it as cut"]}, "method": {"name": "r²SCAN on a slab", "program": "dft", "known_error": "In our r²SCAN tests, work functions were 0.2 eV too low on average and up to 0.7 (37 faces of 16 crystals), and five elements' mean surface energies within 21% of measurement; compounds' are untested."}, "notes": ["The surface stress is rough: in our test on one face of a metal, it went from 0.8 to 1.9 N/m with the mesh and the thickness.", "The cut breaks 18.9 La–Pd (3.53 Å), 9.4 La–In (3.60 Å), 9.4 La–Sn (3.60 Å) and 4.7 Pd–Sn (2.60 Å) bonds per nm², for the two new faces together.", "The slab's two sides differ, so its energy and stress are their means, and any pair of numbers is in the order of the terminations.", "The slab is bare and stoichiometric. A learned potential (PET-OMat) chose its cut and starting positions, from which r²SCAN relaxed it, with its middle held. A reconstruction may have been missed, and no other thickness was tried.", "The values leave out spin–orbit coupling."], "structure": {"cell": {"a": 4.604, "c": 10.723}, "sites": [["La", "2g", 0, 0.5, 0.2424], ["Pd", "1a", 0, 0, 0], ["Pd", "1b", 0.5, 0.5, 0], ["Pd", "2g", 0, 0.5, 0.6309], ["In", "1c", 0.5, 0.5, 0.5], ["Sn", "1d", 0, 0, 0.5], ["Sn", "2g", 0, 0.5, 0.8737]], "relaxed_in": "r²SCAN", "starting_structure": "a calculated one from the Alexandria database", "slab": {"atoms": 10, "thickness_A": 10.7, "surface_cell": {"a": 4.6, "b": 4.6, "gamma": 90.0}}}, "values": {"mean_surface_energy_J_per_m2": 1.19, "work_function_eV": [4.32, 2.13], "mean_tensile_surface_stress_averaged_over_directions_N_per_m": -0.5, "outer_atoms_move_out_from_slab_middle_A": [{"Pd": -0.09}, {"La": -0.46}]}, "ground_state": {"method": "r²SCAN", "program": "dft", "energy_above_hull_meV_per_atom": 0, "magnetic_order": "none"}, "run_times": {"this_property": ["The learned potential PET-OMat, first guess at the structure, which DFT may not use (10 atoms): 9 s on 4 vCPUs (AMD EPYC).", "The learned potential PET-OMat, screening and relaxations of candidate slabs, 3 runs (at most 112 atoms): from 36 s (1 face) to 5.0 min (13 faces) on 16 vCPUs (Intel Xeon), summing to 6.2 min.", "r²SCAN relaxation in a fixed cell, 3 runs (cell with vacuum): from 13 s (10 atoms, 64 k-points, 4 steps) to 4.7 min (40 atoms, 18 k-points, 7 steps) on 16 vCPUs, summing to 5.8 min.", "r²SCAN single point, 5 runs: from 22 s (10 atoms, 1,008 k-points) to 2.2 min (40 atoms, 45 k-points, cell with vacuum) on 16 vCPUs (Intel Xeon), summing to 6.9 min.", "r²SCAN single point (10 atoms, 144 k-points, cell with vacuum): 1.9 min on 4 vCPUs (Intel Xeon).", "Together these used 5.2 vCPU-hours.", "These runs were for 3 cuts of its faces together."]}}